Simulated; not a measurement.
{"title": "On fluorinated α-Al₂O₃(0001), with 10.2 F per nm², one Al atom takes 1 HCOO in exchange for the surface's halide", "sort": "ligand exchange", "process": "A model of a step in thermal atomic layer etching. Materials and reagents are varied systematically, so this pair needn't be a known or workable etch.", "surface": "fluorinated α-Al₂O₃(0001), with 10.2 F per nm². The reacting atom is one of the top Al atoms, chosen for its bonds to F. As prepared it has 2 O and 2 F as neighbours, of which 1 F is terminal. But the starting surface here is a rebuilt form that a search found, 0.97 eV below the prepared one in r²SCAN+rVV10, in which the Al atom has moved 5.5 Å and has 3 F and 3 O as neighbours.", "notation": "Each energy is that of its equation's right side less the left, so it's negative where energy is released. What isn't in square brackets is a gas.", "series": [{"series": "On fluorides and fluorinated surfaces, a metal atom takes 1 HCOO in exchange for the surface's halide", "what_changes": "the surface", "here": "fluorinated α-Al₂O₃(0001), with 10.2 F per nm²"}, {"series": "On surfaces of Al₂O₃ that end in a halide, a metal atom takes 1 HCOO in exchange for the surface's halide", "what_changes": "the face or the site", "here": "fluorinated α-Al₂O₃(0001), with 10.2 F per nm²"}, {"series": "On fluorinated α-Al₂O₃(0001), with 10.2 F per nm², one Al atom takes 1 of an anionic ligand in exchange for the surface's halide", "what_changes": "the ligand", "here": "HCOO"}, {"series": "On fluorinated α-Al₂O₃(0001), with 10.2 F per nm², one Al atom takes one HCOO after another", "what_changes": "their number", "here": 1}], "method": {"slab": "The slab was cut from the bulk crystal, with 4 Al–O₃–Al layers, of which the lowest is held. Some of the top layer's O were each exchanged for two F, at places that were sought with the learned potential PET-MAD and ranked in r²SCAN+rVV10. Its back has the same ending, which is held too. For this record DFT relaxed all but the 42 held atoms of the slab's 154 (Al₅₆O₇₀F₂₈), in a periodic cell of 12.58 by 12.58 Å at 120° (1.37 nm²) that is 30 Å high.", "dft": "Plane-wave PAW DFT in our DFT code, with a cutoff of 570 eV (around which the plane waves fade out), the Γ point alone, Gaussian smearing of 0.02 eV and a dipole correction. Each gas is one molecule in a box, at the same cutoff. Structures were converged on r²SCAN+rVV10's own forces, to 0.03 eV/Å unless a doubt says otherwise, by our optimiser, in which a learned potential only chooses the next point. Each energy is then a single point with a search for lower electronic states, magnetic ones included. The values in HSE06-D3(BJ), rev-vdW-DF2, RPBE and ωB97M-V are such single points on r²SCAN+rVV10's structures, and not those methods' own minima or saddles. RPBE has no dispersion term, so can put a state that dispersion binds, as it does a large adsorbed molecule, far too high.", "search": "Each changed surface was searched with the potential PET-MAD-S 1.6, learned from r²SCAN without spin, with D3(BJ) added, in 432 to 672 relaxations from random starts, short hot dynamics, ligands placed anew and hops of anions. Only forms in which every ligand is whole and bonded to the reacting atom, and no other metal atom has moved by over 1.6 Å, were counted. Those counts include a deeper search, from new starts and with more moves of anions, for the starting surface, the surface with 1 HCOO on its Al atom and 1 F fewer and the surface without its Al atom and 3 F. The prepared surface stays the start unless DFT puts another form over 0.1 eV lower. A further search began from a form of the state before that DFT had relaxed. The vacancy was also searched without the limit on moves, which found nothing over 0.1 eV below the given form. More starts were then made from these states' forms and their relatives' (with other ligands, or more or fewer, on this slab or a like one), and most were first relaxed and ranked with a second learned potential. Such a start led DFT to the given form of [the starting surface] and [the surface without its Al atom and 3 F]. This record's counts and times leave out that ranking, and the starts that weren't kept. Molecules' shapes and spins were searched with the learned potential OrbMol-v2. DFT relaxed the lowest one or few of each, and its own lowest is given. A lower form may exist."}, "known_errors": ["This sort missed our check against the temperatures at which chlorosilanes and TiCl₄ begin to etch fluoride powders, which tests only an order. Over 17 cases, the energy of an atom's whole removal from one flat face in r²SCAN+rVV10 put 28 of 38 like pairs (74%) in the measured order, where the mark was 75% and chance gives 50%. Those cases rest on seven slabs, and no other ligand or sort of surface was tested.", "A search with twice the effort and another seed led DFT to a form of one of the changed surfaces over 0.1 eV lower in 11 of 46 repeated cases (by up to 1.33 eV). Those repeats were made without any deeper search. On halides, slabs with 1.5 to 2.1 times the atoms changed 12 cases' energies by 0.076 eV on average (2.1% of their mean size), and by at most 0.22. VASP, on the same structures and where it found the same total moments, changed 26 cases' energies by 0.035 eV on average (1.3% of their mean size), and by at most 0.18. A finer k-mesh changed 24 cases' energies by 0.007 eV on average (0.2% of their mean size), and by at most 0.08.", "With two or more ligands on the atom, one search alone can miss a far lower form. ", "Molecules and crystals passed our check of the changes between like cases, against measured or tabulated enthalpies, which include the vibrations that these energies lack. r²SCAN+rVV10's mean errors, with their shares of the enthalpies' mean size, were 0.17 eV (5%) for 19 sublimations of halides, 0.10 eV (9%) for 13 gaseous dimers and adducts, 0.31 eV (33%) for 9 gas reactions that each exchange two to four F for Cl (half of it from InF₃ alone) and 0.33 eV (35%) for 4 reactions that form gaseous acetylacetonates. In the first two groups its values mostly lie above the enthalpies. On r²SCAN+rVV10's structures the four shares were 4, 8, 50 and 52% in HSE06-D3(BJ); 11, 10, 39 and 46% in rev-vdW-DF2; 43, 42, 41 and 53% in RPBE; 4, 5, 35 and 24% in ωB97M-V.", "Energies are electronic ones, extrapolated to no smearing, with no zero-point, thermal or entropy terms and no spin–orbit coupling. They hold for this slab and coverage, and the slab's size wasn't varied for this case.", "These are differences between minima. No barrier was calculated, nor any decomposition of the ligands, and each gas is the one written molecule, though some would condense or form larger ones."], "values": [{"quantity": "energy to take up the last ligand from its acid", "definition": "[the starting surface] + HCOOH → [the surface with 1 HCOO on its Al atom and 1 F fewer] + HF", "eV": {"r²SCAN+rVV10": -0.94, "HSE06-D3(BJ)": -1.01, "rev-vdW-DF2": -0.85, "RPBE": -0.64, "ωB97M-V": -0.96}, "agreement": "The 4 methods with dispersion agree on the sign, and span 0.16 eV, or 17% of r²SCAN+rVV10's value. RPBE, without dispersion, has the same sign as r²SCAN+rVV10."}, {"quantity": "energy for the atom to leave with its ligands", "definition": "[the surface with 1 HCOO on its Al atom and 1 F fewer] → [the surface without its Al atom and 3 F] + AlF₂(HCOO)", "eV": {"r²SCAN+rVV10": 5.04, "HSE06-D3(BJ)": 4.96, "rev-vdW-DF2": 4.47, "RPBE": 3.33, "ωB97M-V": 4.92}, "agreement": "The 4 methods with dispersion agree on the sign, and span 0.57 eV, or 11% of r²SCAN+rVV10's value. RPBE, without dispersion, has the same sign as r²SCAN+rVV10."}, {"quantity": "energy for the atom to leave as its plain halide", "definition": "[the starting surface] → [the surface without its Al atom and 3 F] + AlF₃", "eV": {"r²SCAN+rVV10": 4.46, "HSE06-D3(BJ)": 4.29, "rev-vdW-DF2": 3.89, "RPBE": 2.86, "ωB97M-V": 4.3}, "agreement": "The 4 methods with dispersion agree on the sign, and span 0.57 eV, or 13% of r²SCAN+rVV10's value. RPBE, without dispersion, has the same sign as r²SCAN+rVV10."}, {"quantity": "energy of the whole removal from this site", "definition": "[the starting surface] + HCOOH → [the surface without its Al atom and 3 F] + AlF₂(HCOO) + HF", "eV": {"r²SCAN+rVV10": 4.1, "HSE06-D3(BJ)": 3.94, "rev-vdW-DF2": 3.63, "RPBE": 2.69, "ωB97M-V": 3.96}, "agreement": "The 4 methods with dispersion agree on the sign, and span 0.47 eV, or 11% of r²SCAN+rVV10's value. RPBE, without dispersion, has the same sign as r²SCAN+rVV10."}], "states": {"about": "All of these are r²SCAN+rVV10's, unless a key names another method. An atom's number is its place in the cell, and a bonded neighbour is any atom within about 1.3 times the sum of the covalent radii. A slab's gap and edges are those of the whole thin slab at its k-points, surface states and underside included, so they aren't the material's own. Where a molecule has no bound empty level, its LUMO is a state of its box. The dipole is the whole cell's, and is positive where its positive end is on top. Numbers differ from state to state. Positions are those of the reacting atom, its ligands and their bonded neighbours, or of the atoms around a vacancy, with the vacuum along +z.", "each": [{"state": "the starting surface", "formula": "Al₅₆O₇₀F₂₈", "other_starts_relaxed_by_dft_lie_higher_by_eV": [0.2, 0.27, 0.4, 0.97], "bonded_neighbours_Å": {"Al144": "F136 1.73, F149 1.85, F150 1.91, O127 1.89, O125 1.92, O121 1.93"}, "bonds_that_tie_it_to_the_surface_Å": {"Al144": [1.73, 1.85, 1.89, 1.91, 1.92, 1.93]}, "bader_charges_e": {"Al144": 2.62}, "gap_eV": {"r²SCAN+rVV10": 5.84, "HSE06-D3(BJ)": 6.89}, "band_edges_from_the_vacuum_eV": {"r²SCAN+rVV10": {"highest_filled": -8.89, "lowest_empty": -3.05}, "HSE06-D3(BJ)": {"highest_filled": -9.8, "lowest_empty": -2.9}}, "dipole_e_Å": 0.89, "positions_Å": "O121 10.51 3.51 14.92; O125 9.64 1.13 14.73; O127 12.09 1.51 14.76; F136 9.49 2.67 16.96; Al144 10.77 1.96 16.04; F149 10.54 0.27 16.77; F150 12.40 2.51 16.88"}, {"state": "the surface with 1 HCOO on its Al atom and 1 F fewer", "formula": "Al₅₆CHO₇₂F₂₇", "other_starts_relaxed_by_dft_lie_higher_by_eV": [0.21, 0.33, 0.54, 0.63, 1.54, 1.54, 1.77], "bonded_neighbours_Å": {"Al144": "F136 1.76, F151 1.92, O154 1.85, O127 1.87, O125 1.93, O121 1.93"}, "bonds_that_tie_it_to_the_surface_Å": {"Al144": [1.76, 1.87, 1.92, 1.93, 1.93]}, "ligands'_bonds_to_metal_atoms_Å": ["HCOO: O154–Al144 1.85, O156–Al145 1.77"], "rise_from_its_starting_place_Å": 0.06, "bader_charges_e": {"Al144": 2.62, "O154": -1.35, "O156": -1.38, "sum over the ligands": -0.84}, "gap_eV": {"r²SCAN+rVV10": 4.81, "HSE06-D3(BJ)": 6.17}, "band_edges_from_the_vacuum_eV": {"r²SCAN+rVV10": {"highest_filled": -8.38, "lowest_empty": -3.57}, "HSE06-D3(BJ)": {"highest_filled": -9.26, "lowest_empty": -3.09}}, "dipole_e_Å": 1.37, "positions_Å": "O121 10.52 3.47 14.93; O125 9.66 1.12 14.70; O127 12.17 1.42 15.02; F136 9.26 2.57 16.84; Al144 10.72 1.94 16.09; Al145 13.83 1.27 15.68; F151 10.39 0.19 16.80; O154 11.71 2.48 17.56; C155 12.84 2.24 18.02; O156 13.78 1.64 17.41; H157 13.06 2.57 19.04"}, {"state": "HCOOH", "formula": "CH₂O₂", "bonded_neighbours_Å": {"H1": "O2 0.97"}, "bader_charges_e": {"H1": 0.59, "O4": -1.21}}, {"state": "HF", "formula": "HF", "bonded_neighbours_Å": {"H1": "F2 0.92"}, "bader_charges_e": {"H1": 0.72, "F2": -0.72}}, {"state": "the surface without its Al atom and 3 F", "formula": "Al₅₅O₇₀F₂₅", "other_starts_relaxed_by_dft_lie_higher_by_eV": [0.55, 0.56, 0.66, 0.76, 0.76, 0.93], "bonded_neighbours_Å": {"O125": "Al143 1.69, Al119 1.81, Al106 1.92", "O127": "Al144 1.74, Al113 1.78, Al106 1.87", "O121": "Al141 1.74, Al117 1.78, Al106 1.86", "Al141": "F147 1.64, F134 1.88, O133 1.74, O121 1.74", "Al143": "O125 1.69, O120 1.70, O129 1.71", "F148": "Al144 1.64", "Al119": "O133 1.77, O125 1.81, O88 1.90, O101 1.94, O98 2.00, F136 1.81", "F136": "Al119 1.81, Al110 1.83"}, "gap_eV": {"r²SCAN+rVV10": 5.66, "HSE06-D3(BJ)": 6.65}, "dipole_e_Å": 0.97, "positions_Å": "Al119 8.04 1.61 13.92; O121 10.47 3.60 14.77; O125 9.54 1.13 14.81; O127 12.18 1.55 14.78; F136 6.96 0.37 14.67; Al141 8.96 3.99 15.53; Al143 9.84 -0.53 15.00; F148 13.44 2.67 17.14"}, {"state": "AlF₂(HCOO)", "formula": "AlCHO₂F₂", "bonded_neighbours_Å": {"Al1": "F3 1.63, F2 1.63, O4 1.88, O6 1.88, C5 2.19"}, "bader_charges_e": {"Al1": 2.59, "F2": -0.87, "F3": -0.87, "O4": -1.32, "O6": -1.32}, "homo_lumo_gap_eV": {"r²SCAN+rVV10": 6.62, "HSE06-D3(BJ)": 7.98}, "positions_Å": "Al1 8.51 8.98 8.03; F2 8.65 9.88 9.39; F3 9.16 9.49 6.62; O4 8.69 7.13 8.33; C5 7.44 7.07 8.10; O6 6.84 8.15 7.84; H7 6.91 6.11 8.14"}, {"state": "AlF₃", "formula": "AlF₃", "bonded_neighbours_Å": {"Al1": "F4 1.63, F3 1.63, F2 1.63"}, "bader_charges_e": {"Al1": 2.6, "F4": -0.87}}]}, "run_times": ["r²SCAN+rVV10 relaxation in our DFT code, with the learned potential PET-MAD choosing the steps, 28 runs (150 to 157 atoms): 70 to 509 s each on 16 vCPUs (AMD EPYC, AMD EPYC 9755, Intel Xeon, Intel Xeon 6975P-C).", "r²SCAN+rVV10 single point in our DFT code, with a search for lower electronic states, 27 runs (150 to 157 atoms): 54 to 229 s each on 16 vCPUs (AMD EPYC, AMD EPYC 9755, Intel Xeon, Intel Xeon 6975P-C).", "search for low forms with the learned potential PET-MAD and D3(BJ), 9 runs (150 to 157 atoms): 932 to 7,473 s each on 16 vCPUs (AMD EPYC, Intel Xeon).", "search for low forms with the learned potential PET-MAD and D3(BJ), 2 runs (154 atoms): 2,964 to 3,187 s each on 32 vCPUs (AMD EPYC, Intel Xeon).", "rev-vdW-DF2 single point in our DFT code, with a search for lower electronic states, 4 runs (150 to 157 atoms): 85 to 110 s each on 16 vCPUs (AMD EPYC, AMD EPYC 9755).", "RPBE single point in our DFT code, with a search for lower electronic states, 4 runs (150 to 157 atoms): 53 to 79 s each on 16 vCPUs (AMD EPYC, AMD EPYC 9755).", "HSE06-D3(BJ) single point in our DFT code, with a search for lower electronic states, 4 runs (150 to 157 atoms): 13 to 21 s each on one H100.", "ωB97M-V single point in our DFT code, with a search for lower electronic states, 4 runs (150 to 157 atoms): 32 to 39 s each on one H100.", "search for a molecule's low forms with the learned potential OrbMol-v2, 4 runs (2 to 7 atoms): 11 to 21 s each on 8 vCPUs (AMD EPYC).", "r²SCAN+rVV10 relaxation of a molecule in our DFT code, with the learned potential OrbMol-v2 choosing the steps, 4 runs (2 to 7 atoms): 12 to 19 s each on 16 vCPUs (AMD EPYC).", "r²SCAN+rVV10 single point of a molecule in our DFT code, with a search for lower electronic states, 4 runs (2 to 7 atoms): 29 to 40 s each on 8 vCPUs (AMD EPYC).", "rev-vdW-DF2 single point of a molecule in our DFT code, with a search for lower electronic states, 4 runs (2 to 7 atoms): 18 to 24 s each on 8 vCPUs (AMD EPYC).", "RPBE single point of a molecule in our DFT code, with a search for lower electronic states, 4 runs (2 to 7 atoms): 9 to 13 s each on 8 vCPUs (AMD EPYC).", "HSE06-D3(BJ) single point of a molecule in our DFT code, with a search for lower electronic states, 4 runs (2 to 7 atoms): 19 to 30 s each on 8 vCPUs (AMD EPYC).", "ωB97M-V single point of a molecule in our DFT code, with a search for lower electronic states, 3 runs (2 to 5 atoms): 63 to 72 s each on 8 vCPUs (AMD EPYC).", "a run of our DFT code that needed more memory (7 atoms): 38 s on 8 vCPUs (AMD EPYC).", "ωB97M-V single point of a molecule in our DFT code, with a search for lower electronic states (7 atoms): 19 s on one H200."]}